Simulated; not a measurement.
{"formula": "Sr2PtHfO6", "space_group": "P2_1/c", "property": "spin–orbit splittings at the band edges", "method": {"name": "r²SCAN with spin–orbit coupling", "program": "dft", "known_error": "In our tests on 11 semiconductors with no atom heavier than tellurium, r²SCAN's split-off energies were typically 5% under the measured ones (in Carrier and Wei, arXiv:cond-mat/0403409), while its gaps are usually too narrow, and its spin splittings have had only one test against measurement (Sakano et al., arXiv:1205.3005)."}, "notes": ["The bands, and so the gap, were made self-consistent with spin–orbit coupling, with no atom moved.", "The crystal has an inversion, which with time reversal keeps every level twofold, so no band's spins are split.", "Coordinates of k are in the reciprocal axes of the conventional cell.", "The remaining notes are on the crystal's structure and ground state.", "In our tests on compounds of Rh, Ir, Pd, Pt or Au with oxygen or a halogen, the gap in r²SCAN was typically 30 to 50% narrower than HSE06's, which may itself be too wide."], "values": {"r²SCAN_gap_without_the_coupling_eV": 2.21, "r²SCAN_gap_with_the_coupling_eV": 2.11, "valence_top_at": "zone-boundary point k = (0.5, 0.5, −0.5)", "conduction_bottom_at": "Γ", "valence_spin_splitting_meV": 0, "valence_spin_splitting_coefficient_α_eV_Å": 0, "conduction_spin_splitting_meV": 0, "conduction_spin_splitting_coefficient_α_eV_Å": 0}, "structure": {"cell": {"a": 5.694, "b": 5.668, "c": 9.832, "beta": 125.3}, "sites": [["Sr", "4e", 0.2453, 0.0197, 0.749], ["Pt", "2a", 0, 0, 0], ["Hf", "2d", 0.5, 0, 0.5], ["O", "4e", 0.1914, 0.2265, 0.4705], ["O", "4e", 0.2428, 0.7209, 0.4697], ["O", "4e", 0.3043, 0.007, 0.2471]], "relaxed_in": "r²SCAN", "starting_structure": "a guess, made by putting other elements into another crystal's structure, and relaxing or resizing it with learned potentials"}, "ground_state": {"method": "r²SCAN", "program": "dft", "energy_above_hull_meV_per_atom": 0, "magnetic_order": "none"}, "notes_on_the_results": {"notes": ["Without the coupling, the conduction edge at Γ has three levels within 59 meV. With it, the second pair of levels there lies 52 meV higher than the first, and the third 71 meV higher. The closest fit to one threefold level has a split-off energy of 32 meV. That doesn't count as a value, since unrelated levels can fit so small an energy by chance.", "Without the coupling, the valence edge isn't a threefold level that lies clear of the other bands, so it gets no split-off energy."]}, "run_times": {"this_property": ["r²SCAN+SOC single point with band energies (20 atoms, 36 k-points, with a search for the band edges over many further k-points): 23 s on 16 vCPUs (AMD EPYC)."]}}